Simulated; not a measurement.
{"formula": "LaCuSn", "space_group": "P6_3/mmc", "property": "surface energy and work function", "of": {"face": "(1 0 -1 2)", "termination": "CuSn, with 2 La at 0.48 Å beneath it as cut"}, "method": {"name": "r²SCAN on a slab", "program": "dft", "known_error": "In our r²SCAN tests, work functions were 0.2 eV too low on average and up to 0.7 (37 faces of 16 crystals), and five elements' mean surface energies within 21% of measurement; compounds' are untested."}, "notes": ["The surface stress is rough: in our test on one face of a metal, it went from 0.8 to 1.9 N/m with the mesh and the thickness.", "The cut breaks 11.4 La–Cu (3.37 Å), 11.4 La–Sn (3.37 Å) and 3.8 Cu–Sn (2.63 Å) bonds per nm², for the two new faces together.", "The slab is bare and stoichiometric. A learned potential (PET-OMat) chose its cut and starting positions, from which r²SCAN relaxed it, with its middle held. A reconstruction may have been missed, and no other thickness was tried.", "The values leave out spin–orbit coupling."], "caution": "Some of these results are doubtful; see the notes after them.", "values": {"surface_energy_J_per_m2": 0.94, "work_function_eV": 3.22, "tensile_surface_stress_averaged_over_directions_N_per_m": 1.3, "outer_atoms_move_out_from_slab_middle_A": {"Cu": -0.92, "Sn": -0.28}}, "structure": {"cell": {"a": 4.559, "c": 8.394}, "sites": [["La", "2a", 0, 0, 0], ["Cu", "2c", "1/3", "2/3", 0.25], ["Sn", "2d", "1/3", "2/3", 0.75]], "relaxed_in": "r²SCAN", "starting_structure": "a calculated one from the Materials Project", "slab": {"atoms": 30, "thickness_A": 14.4, "surface_cell": {"a": 4.56, "b": 11.52, "gamma": 90.0}}}, "ground_state": {"method": "r²SCAN", "program": "dft", "energy_above_hull_meV_per_atom": 0, "magnetic_order": "none"}, "notes_on_the_results": {"notes": ["Relaxing forms new Cu–Sn bonds of 2.84 Å in place of severed ones.", "It moves Cu atoms by up to 1.2 Å, so the values are of a face that has rearranged, and may no longer end as it was cut.", "The remaining notes are on the crystal's structure and ground state.", "Learned potentials relaxed some other structures of this formula and put them higher, and DFT didn't calculate them, so one may still be lower."]}, "run_times": {"this_property": ["The learned potential PET-OMat, first guess at the structure, which DFT may not use (6 atoms): 9 s on 4 vCPUs (Intel Xeon).", "The learned potential PET-OMat, screening and relaxations of candidate slabs, 3 runs (at most 112 atoms): from 22 s (1 face) to 3.2 min (13 faces) on 16 vCPUs, summing to 5.3 min.", "r²SCAN relaxation in a fixed cell, 4 runs (cell with vacuum, 6 steps): from 23 s (12 atoms, 64 k-points) to 81 s (30 atoms, 32 k-points) on 16 vCPUs (AMD EPYC), summing to 3.6 min.", "r²SCAN single point, 4 runs: from 26 s (12 atoms, 672 k-points) to 90 s (24 atoms, 84 k-points, cell with vacuum) on 16 vCPUs (AMD EPYC), summing to 3.3 min.", "r²SCAN single point, 4 runs: from 20 s (6 atoms, 1,152 k-points) to 2.1 min (6 atoms, 1,380 k-points) on 4 vCPUs (AMD EPYC), summing to 4.6 min.", "Together these used 3.6 vCPU-hours.", "These runs were for 4 cuts of its faces together."]}}